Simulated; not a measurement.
{"formula": "YS", "space_group": "Fm-3m", "property": "sound speeds, the Debye temperature, and rough estimates of the thermal conductivity", "method": {"name": "Christoffel's equation for sound, starting from the crystal as relaxed in BLYP", "program": "dft", "run_in": "BLYP", "by_quantity": ["Debye temperature, longitudinal speed of sound, transverse speed of sound: BLYP, from the elastic constants"], "in_general": "The elastic constants, from strained cells in the ground state's own method, give the speeds and the Debye temperature. Cahill's model gives the conductivity of a glass, and Slack's formula a rough one for the crystal, with no scattering calculated and the anharmonicity guessed from Poisson's ratio. In our test on 51 measured crystals, with r²SCAN's elastic constants, Slack's was typically off by a factor of 2.6, either way. The ground state's own program gives the stresses. Our own scripts fit the elastic constants to them, and apply the published formulas."}, "values": {"longitudinal_sound_speed_of_a_polycrystal_in_km/s": 5.48, "shear_sound_speed_of_a_polycrystal_in_km/s": 2.91, "Debye_mean_of_the_sound_speeds_in_km/s": 3.1, "highest_sound_speed_in_any_direction_in_km/s": 6.58, "lowest_sound_speed_in_any_direction_in_km/s": 2.18, "acoustic_impedance_of_a_polycrystal_in_MRayl": 24.8, "Debye_temperature_from_the_elastic_constants_in_K": 328, "least_lattice_thermal_conductivity_at_300_K_by_Cahill's_model_in_W/(m_K)": 0.73, "lattice_thermal_conductivity_at_300_K_by_Slack's_formula_in_W/(m_K)": null}, "structure": {"cell": {"a": 5.619}, "sites": [["Y", "4a", 0, 0, 0], ["S", "4b", 0.5, 0.5, 0.5]], "relaxed_in": "BLYP", "starting_structure": "a measured one from the Crystallography Open Database"}, "notes_on_the_results": {"notes": ["Sound, from the elastic constants by the DFT code's BLYP: in a polycrystal 5.48 km/s lengthwise and 2.91 in shear, from a bulk modulus of 84.6 GPa, a shear modulus of 38.5 GPa and a density of 4.53 g/cm³. Its acoustic impedance is 24.8 MRayl.", "The three waves' speeds in km/s are 6.58, 2.18 and 2.18 along a. Over all directions they range from 2.18 to 6.58.", "Debye temperature: 328 K, from a mean speed of 3.10 km/s, which is over the single crystal's directions and weights the slowest waves most.", "Cahill's model gives 0.73 W/(m K) at 300 K for the conductivity that its lattice would have as a glass, which is roughly the least that it could have.", "In BLYP it is a metal, whose electrons carry and scatter heat, so Slack's estimate is left out."]}, "run_times": {"this_calculation": ["BLYP relaxation in a fixed cell for the elastic constants, 2 runs (2 atoms, 21×21×21 k-mesh, 1 step): 2 to 3 s each on 16 vCPUs."]}}